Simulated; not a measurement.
{"formula": "Ti3WIr2", "space_group": "Cmmm", "property": "surface energy and work function", "of": {"face": "(1 1 0)", "terminations": ["half a plane of Ir, with Ti at 0.70 Å and W at 1.39 Å beneath it as cut", "half a plane of Ir, with Ti at 0.70 Å and Ir at 1.41 Å beneath it as cut"]}, "method": {"name": "r²SCAN on a slab", "program": "dft", "known_error": "In our r²SCAN tests, work functions were 0.2 eV too low on average and up to 0.7 (37 faces of 16 crystals), and five elements' mean surface energies within 21% of measurement; compounds' are untested."}, "notes": ["The surface stress is rough: in our test on one face of a metal, it went from 0.8 to 1.9 N/m with the mesh and the thickness.", "The cut leaves half of one plane on each side, and a face that ends in a whole plane can have very different values.", "The cut breaks 27.8 Ti–Ir (2.70 to 2.71 Å), 13.9 Ti–Ti (3.09 to 3.15 Å), 9.3 Ir–Ir (3.08 to 3.11 Å), 9.3 Ti–W (2.69 Å) and 9.3 W–Ir (3.13 Å) bonds per nm², for the two new faces together.", "The slab's two sides differ, so its energy and stress are their means, and any pair of numbers is in the order of the terminations.", "The slab is bare and stoichiometric. A learned potential (PET-OMat) chose its cut and starting positions, from which r²SCAN relaxed it, with its middle held. A reconstruction may have been missed, and no other thickness was tried.", "The values leave out spin–orbit coupling."], "values": {"mean_surface_energy_J_per_m2": 2.9, "work_function_eV": [4.28, 3.97], "mean_tensile_surface_stress_averaged_over_directions_N_per_m": 3.0, "outer_atoms_move_out_from_slab_middle_A": [{"Ir": -0.34}, {"Ir": -0.27}]}, "structure": {"cell": {"a": 4.403, "b": 13.183, "c": 3.109}, "sites": [["Ti", "2a", 0, 0, 0], ["Ti", "4i", 0, 0.3357, 0], ["W", "2c", 0.5, 0, 0.5], ["Ir", "4j", 0, 0.1683, 0.5]], "relaxed_in": "r²SCAN", "starting_structure": "a guess, made by putting other elements into another crystal's structure, and relaxing or resizing it with learned potentials", "slab": {"atoms": 48, "thickness_A": 16.7, "surface_cell": {"a": 6.22, "b": 6.95, "gamma": 90.0}}}, "ground_state": {"method": "r²SCAN", "program": "dft", "energy_above_hull_meV_per_atom": 0, "magnetic_order": "none"}, "notes_on_the_results": {"notes": ["Another cut of this face gives 2.93 J/m², as the mean of its two sides.", "Another cut of this face gives 2.99 J/m²."]}, "run_times": {"this_property": ["The learned potential PET-OMat, first guess at the structure, which DFT may not use (6 atoms): 8 s on 4 vCPUs (AMD EPYC).", "The learned potential PET-OMat, screening and relaxations of candidate slabs, 3 runs (at most 112 atoms): from 29 s (1 face) to 4.2 min (13 faces) on 16 vCPUs (AMD EPYC), summing to 6.5 min.", "r²SCAN relaxation in a fixed cell, 7 runs (cell with vacuum): from 10 s (12 atoms, 108 k-points, 6 steps) to 3.1 min (30 atoms, 48 k-points, 6 steps) on 16 vCPUs, summing to 10 min.", "r²SCAN single point (12 atoms, 234 k-points, cell with vacuum): 59 s on 4 vCPUs (Intel Xeon).", "r²SCAN single point, 12 runs: from 9 s (6 atoms, 2,268 k-points) to 2.7 min (60 atoms, 54 k-points, cell with vacuum) on 16 vCPUs, summing to 13 min.", "Together these used 8.0 vCPU-hours.", "These runs were for 7 cuts of its faces together."]}}